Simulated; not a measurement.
{"formula": "Sr2MnSbO6", "space_group": "I4/m", "property": "Mössbauer parameters", "of": {"nucleus": "121Sb"}, "method": {"name": "r²SCAN", "program": "dft", "known_error": "In our tests its isomer shifts missed 16 measured ones by 0.5 mm/s on average, and its quadrupole couplings missed 83 measured ones of various elements, three of them Sb's, by 10% in the median."}, "notes": ["The parameters are for atoms at rest. Velocities are for the γ ray of 37.13 keV. They are calculated without the U, on the structure and in the magnetic order that r²SCAN+U gave. The coupling is eQVzz, for the ground level's tabulated quadrupole moment Q of −543 mb (Stone, IAEA, INDC(NDS)-0833, 2021).", "The hyperfine field rests on the calculated magnetic order, leaves out its orbital and dipolar parts, and isn't given as a value. At Sb in Pd₂MnSb it was 15% too large (Phys. Rev. C 13, OSTI 7362589).", "The isomer shift is against InSb, from the density at the nucleus by a straight line that is fitted to the measured shifts of 16 sites. In our tests that line put InSb itself at +0.47 mm/s, and not at zero. How well it ranks similar crystals hasn't been tested.", "Spin–orbit coupling is left out, which can move the gradients at and beside Sb. In our tests it moved some heavy elements' by next to nothing, and Bi's in Bi₂Se₃ by over half.", "The gradients are those of the magnetic state, whose order, uneven filling of the orbitals or slight distortion can give a site a gradient or an asymmetry that the structure's symmetry forbids.", "The remaining notes are on the crystal's structure and ground state.", "In our tests on oxides, the gap in r²SCAN with a U missed measured ones by 0.5 eV on average, and was about as often too wide as too narrow.", "r²SCAN+U can choose the wrong magnetic order, or give one to a crystal that really has none."], "caution": "The crystal's structure or ground state is in some doubt; see the notes after the results.", "values": {"sites": {"Sb": {"isomer_shift_mm_per_s": 8.01, "quadrupole_coupling_mm_per_s": 4.4, "Vzz_1e21_V_per_m2": -10.0, "asymmetry": 0, "Vzz_axis": "along c (towards a neighbouring O)", "contact_hyperfine_field_T": null}}}, "structure": {"cell": {"a": 5.459, "c": 8.385}, "sites": [["Sr", "4d", 0, 0.5, 0.25], ["Mn", "2a", 0, 0, 0], ["Sb", "2b", 0, 0, 0.5], ["O", "4e", 0, 0, 0.2665], ["O", "8h", 0.1999, 0.2915, 0]], "relaxed_in": "r²SCAN+U (U = 1.7 eV on Mn)", "starting_structure": "a calculated one from the Open Quantum Materials Database"}, "ground_state": {"method": "r²SCAN+U", "program": "dft", "energy_above_hull_meV_per_atom": 0, "magnetic_order": "ferromagnetic"}, "notes_on_the_results": {"notes": ["At Sb the calculation gives a contact hyperfine field of +67.9 T, counted as positive along the crystal's net spin moment.", "By Löwdin's projections, Sb's valence shell holds 0.92 s and 1.78 p electrons, of which the p orbital along the axis of Vzz holds 0.60 electrons, and the two across it 0.59 each on average. These counts move charge from anions to cations, so they compare only between sites with like neighbours, and to about 0.03 electron. In our tests an imbalance of under 0.2 electron followed the gradient poorly. In a few test crystals an s electron was worth about −19 mm/s of shift, and a p electron +1.", "The remaining notes are on the crystal's structure and ground state.", "The crystal's relaxation began in space group P-1 with 10 atoms in the primitive cell, and ended within 0.03 Å of the higher symmetry of space group I4/m.", "The gap depends on the magnetic order: on the k-points of the final runs in r²SCAN+U, an order with opposed spins at +8.2 meV per Mn has a gap about 0.6 eV wider than the given order's.", "The electrons with a U may settle in several states, and this is the lowest that a search found in this cell."]}, "run_times": {"this_property": ["r²SCAN single point, 3 runs (10 atoms, spin-polarised): from 13 s (75 k-points) to 30 s (300 k-points) on 4 vCPUs (AMD EPYC), summing to 71 s.", "r²SCAN single point with electric field gradients (10 atoms, 300 k-points, spin-polarised): 25 s on 4 vCPUs (AMD EPYC).", "Together these used 6.4 vCPU-minutes."]}}